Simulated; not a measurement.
{"material": "amorphous Hf₇₀Mg₂₂Si₈ oxynitride with 20% N", "family": "amorphous high-κ oxides", "design": {"base": "Hf", "second": "Si", "second_percent": 8, "third": "Mg", "third_percent": 22, "fourth": null, "fourth_percent": 0, "nitrogen": 20}, "nominal_atomic_percent": {"Hf": 26.74, "Mg": 8.4, "N": 12.36, "O": 49.44, "Si": 3.06}, "method": "One cell of this glass, which learned potentials quenched from the melt and DFT then relaxed. One cell's values scatter about the glass's. Springs kept the hot anions from pairing. So fast a quench leaves more disorder than a real glass has, and the composition may really crystallise or unmix. VASP then calculated the cells in r²SCAN+rVV10 at one k-point, without spin. A cell counts as relaxed if no force is over 0.15 eV/Å. A learned potential proposes how the ions follow a strain or a field, and directions in which it slides are pinned. That can leave one cell's modulus a fifth too high. The moduli are Voigt's averages, an upper bound. Neighbours are counted within 1.32 times the cation's usual distance to its three nearest anions, and their means are over the cations. The mean bond length averages each kind of bond's median. The formation energy is from the elements' crystals and molecules, whose runs had their own cutoff and k-meshes, with no correction. The electrons' responses are plain r²SCAN's. The spectrum is of independent electrons on a finer mesh, with the empty bands raised by HSE06's shift. Tauc's line is fitted where α is 30,000 to 200,000 per cm, and no gap is given where it ends well below the cells' lowest transitions. The index is at 633 nm, from ε∞ in a finite field, with that spectrum's dispersion.", "check_against_measurements": {"summary": "Against measurements on dense films and bulk glasses of oxides and oxynitrides, this method's mean error, and its root-mean-square error in a change, were: density 1% low and 5% (45 cases); Young's modulus 18% low and 21% (29 cases); index 1% high and 3% (34 cases); dielectric constant κ 3% low and 37% (76 cases); Tauc gap 13% low and 23% (31 cases, and 1 with no value). Over amorphous materials of all sorts, they were 1% high and 2% for 50 bond lengths, and 1% high and 13% for 53 coordination numbers. No formation energy or thermal conductivity was compared.", "properties": {"density": {"bar": "met", "least_change_taken_as_resolved": "12%"}, "Young's modulus": {"bar": "missed, with an error in a change of 21% (23% among films), against a bar of 11% and 64% for predicting no change", "least_change_taken_as_resolved": "26%"}, "refractive index": {"bar": "missed, with an error in a change of 4.1% among films, against a bar of 3.5% and 19% for predicting no change", "least_change_taken_as_resolved": "7%"}, "dielectric constant κ": {"bar": "missed, with an error in a change of 37% (45% among films), against a bar of 15% and 90% for predicting no change", "least_change_taken_as_resolved": "57%"}, "Tauc gap": {"bar": "missed, with an error in a change of 23%, against a bar of 9% and 39% for predicting no change", "least_change_taken_as_resolved": "26%"}, "mean bond length": {"bar": "missed, with an error in a change of 2.7% among films, against a bar of 2% and 22% for predicting no change", "least_change_taken_as_resolved": "4%"}, "mean coordination number": {"bar": "missed, with an error in a change of 13% (15% among films), against a bar of 10% and 69% for predicting no change", "least_change_taken_as_resolved": "17%"}}}, "atoms_in_the_cell": {"Hf": 26, "Mg": 8, "N": 12, "O": 48, "Si": 3}, "density_g_per_cm3": 7.672, "youngs_modulus_gpa": 131.804, "mean_coordination": 5.486, "mean_bond_length_angstrom": 2.068, "formation_energy_ev_per_atom": -3.087, "static_dielectric_constant": 15.316, "refractive_index": 2.06, "tauc_gap_ev": 4.521, "bulk_modulus_gpa": 115.075, "shear_modulus_gpa": 50.341, "electronic_dielectric_constant": 4.088, "hse06_gap_between_levels_at_gamma_ev": 4.067, "failures": [], "structure_from_the_learned_potential": {"cubic_cell_side_angstrom": 10.83, "positions_angstrom": {"Hf": [[5.969, 5.152, 6.19], [2.004, 2.197, 3.594], [6.674, 8.257, 7.761], [10.808, 2.583, 7.0], [2.6, 10.662, 5.756], [2.577, 4.688, 6.634], [3.886, 7.53, 5.084], [9.641, 8.395, 2.809], [4.021, 6.176, 9.808], [6.993, 5.8, 0.004], [4.0, 0.439, 0.694], [0.176, 5.642, 4.811], [1.403, 7.575, 7.366], [6.671, 8.432, 4.242], [9.507, 3.113, 1.39], [3.976, 9.501, 8.556], [6.35, 8.996, 0.644], [6.104, 2.763, 10.514], [8.177, 2.894, 4.53], [6.11, 0.383, 5.831], [4.086, 2.083, 7.71], [1.104, 10.547, 8.732], [8.809, 0.378, 9.565], [9.407, 8.818, 6.368], [9.451, 5.549, 8.034], [0.424, 0.419, 0.958]], "Mg": [[7.853, 2.798, 7.657], [1.053, 7.697, 10.382], [9.21, 8.155, 9.758], [10.195, 0.576, 4.17], [7.974, 5.693, 3.537], [5.1, 2.028, 3.148], [1.201, 6.167, 1.828], [3.981, 7.38, 1.859]], "N": [[1.763, 4.175, 4.517], [10.604, 4.784, 1.265], [5.15, 9.916, 4.506], [5.424, 4.681, 10.056], [1.153, 1.118, 5.098], [2.846, 0.284, 7.843], [4.464, 9.456, 1.733], [5.766, 7.206, 6.112], [8.87, 5.778, 9.99], [10.315, 7.586, 0.841], [9.084, 2.013, 6.028], [3.372, 0.756, 2.847]], "O": [[10.524, 7.115, 6.199], [0.771, 2.098, 2.065], [8.359, 7.262, 7.416], [4.467, 4.113, 7.221], [3.167, 8.706, 6.667], [0.354, 4.739, 6.767], [5.387, 7.035, 0.564], [8.432, 7.386, 4.322], [10.56, 9.997, 10.21], [2.792, 9.134, 4.067], [4.428, 1.844, 9.701], [7.584, 4.734, 7.261], [9.764, 9.577, 4.594], [8.178, 6.197, 1.677], [3.798, 3.466, 3.093], [7.497, 8.884, 2.389], [6.764, 4.486, 4.491], [10.592, 1.097, 8.347], [2.118, 8.702, 9.109], [8.659, 9.65, 8.232], [7.186, 7.844, 9.892], [4.992, 10.039, 10.208], [9.645, 3.54, 8.308], [7.43, 9.492, 5.915], [5.17, 7.334, 3.486], [2.148, 2.901, 7.402], [4.064, 1.216, 5.742], [2.893, 6.084, 2.882], [7.621, 3.719, 0.831], [9.424, 4.577, 4.237], [9.157, 2.022, 3.052], [4.092, 5.313, 5.053], [4.86, 7.616, 8.705], [5.608, 10.02, 7.543], [0.53, 9.473, 7.055], [7.761, 10.272, 0.055], [10.824, 7.119, 8.779], [0.21, 7.012, 3.379], [7.51, 1.903, 9.38], [2.119, 0.272, 10.7], [2.619, 5.985, 8.248], [10.597, 10.159, 2.386], [2.608, 6.738, 0.345], [9.84, 1.592, 0.141], [2.093, 6.591, 5.698], [6.07, 1.965, 7.143], [5.501, 1.705, 1.268], [6.59, 1.635, 4.308]], "Si": [[3.179, 4.786, 3.775], [3.979, 10.023, 3.255], [9.624, 6.038, 0.703]]}}, "structure_relaxed_by_dft": {"cubic_cell_side_angstrom": 10.822, "positions_angstrom": {"Hf": [[5.942, 5.125, 6.213], [1.99, 2.194, 3.585], [6.696, 8.263, 7.767], [10.774, 2.582, 6.999], [2.436, 10.609, 5.81], [2.556, 4.685, 6.662], [3.885, 7.499, 5.077], [9.624, 8.36, 2.789], [4.039, 6.167, 9.804], [7.009, 5.791, 0.03], [3.981, 0.463, 0.668], [0.169, 5.642, 4.816], [1.422, 7.572, 7.363], [6.685, 8.398, 4.241], [9.516, 3.114, 1.396], [3.985, 9.485, 8.538], [6.344, 9.005, 0.636], [6.1, 2.759, 10.484], [8.155, 2.873, 4.53], [6.1, 0.364, 5.81], [4.065, 2.054, 7.676], [1.097, 10.529, 8.769], [8.798, 0.399, 9.536], [9.41, 8.812, 6.356], [9.437, 5.557, 8.041], [0.396, 0.416, 0.954]], "Mg": [[7.821, 2.816, 7.637], [1.084, 7.652, 10.368], [9.236, 8.172, 9.778], [10.16, 0.554, 4.096], [7.977, 5.671, 3.555], [5.095, 2.047, 3.107], [1.222, 6.179, 1.843], [4.001, 7.379, 1.854]], "N": [[1.75, 4.176, 4.513], [10.637, 4.772, 1.267], [5.273, 9.931, 4.405], [5.448, 4.684, 10.043], [1.09, 1.139, 5.072], [2.828, 0.266, 7.877], [4.444, 9.453, 1.72], [5.76, 7.184, 6.114], [8.887, 5.807, 9.988], [10.346, 7.579, 0.843], [9.025, 1.982, 6.047], [3.377, 0.78, 2.82]], "O": [[10.556, 7.141, 6.182], [0.727, 2.093, 2.073], [8.367, 7.253, 7.389], [4.427, 4.123, 7.278], [3.192, 8.674, 6.676], [0.345, 4.752, 6.778], [5.403, 7.023, 0.553], [8.464, 7.355, 4.338], [10.514, 9.988, 10.222], [2.843, 9.195, 4.137], [4.413, 1.858, 9.676], [7.561, 4.766, 7.3], [9.704, 9.573, 4.571], [8.225, 6.182, 1.695], [3.791, 3.488, 3.073], [7.509, 8.824, 2.368], [6.76, 4.485, 4.519], [10.584, 1.09, 8.336], [2.121, 8.696, 9.112], [8.681, 9.647, 8.214], [7.209, 7.864, 9.887], [4.973, 10.032, 10.199], [9.618, 3.539, 8.3], [7.422, 9.448, 5.937], [5.175, 7.317, 3.483], [2.116, 2.863, 7.341], [4.015, 1.083, 5.763], [2.897, 6.133, 2.943], [7.618, 3.726, 0.813], [9.429, 4.544, 4.227], [9.116, 1.996, 3.038], [4.092, 5.282, 5.073], [4.877, 7.6, 8.701], [5.619, 10.033, 7.543], [0.606, 9.518, 6.983], [7.736, 10.299, 0.042], [10.814, 7.158, 8.764], [0.221, 7.003, 3.385], [7.483, 1.898, 9.332], [2.088, 0.293, 10.689], [2.597, 5.989, 8.27], [10.592, 10.122, 2.376], [2.629, 6.71, 0.365], [9.814, 1.602, 0.132], [2.097, 6.572, 5.7], [6.032, 2.015, 7.083], [5.495, 1.712, 1.242], [6.548, 1.665, 4.307]], "Si": [[3.17, 4.79, 3.788], [4.013, 10.053, 3.252], [9.655, 6.023, 0.702]]}}, "run_times": ["melt and quench on the learned potential PET-MAD-S 1.6 (with VASP's single points, to correct its pressure), 6 runs (97 to 99 atoms): 5,085 to 7,210 s each on 4 vCPUs (AMD EPYC).", "r²SCAN+rVV10 relaxation in VASP, 6 runs (97 to 99 atoms): 263 to 429 s each on 16 vCPUs (AMD EPYC, Intel Xeon).", "r²SCAN response to a field in VASP, 4 runs (97 to 99 atoms): 765 to 1,807 s each on 16 vCPUs (AMD EPYC, Intel Xeon).", "r²SCAN+rVV10 force constants in VASP, 4 runs (97 to 99 atoms): 437 to 798 s each on 16 vCPUs (AMD EPYC, Intel Xeon).", "r²SCAN+rVV10 elastic constants in VASP, 6 runs (97 to 99 atoms): 639 to 1,410 s each on 16 vCPUs (AMD EPYC, Intel Xeon).", "HSE06 levels in VASP, 4 runs (97 to 99 atoms): 178 to 318 s each on 16 vCPUs (AMD EPYC).", "r²SCAN optical spectrum in VASP, 4 runs (97 to 99 atoms): 413 to 1,080 s each on 16 vCPUs (AMD EPYC, Intel Xeon)."]}